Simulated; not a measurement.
{"formula": "HfRh5Zn2", "space_group": "I4/mmm", "property": "electric field gradients and quadrupole couplings", "method": {"name": "r²SCAN", "program": "dft", "known_error": "In our tests on 74 crystals, 83 quadrupole couplings of various elements lay typically 10% from the measured ones, and within 25% four times in five, though small ones can be far off."}, "notes": ["The gradients are for atoms at rest. Vzz is the tensor's principal value of largest size. A coupling is the size of eQVzz/h, for the isotope's tabulated quadrupole moment Q (Stone, IAEA, INDC(NDS)-0833, 2021). A site's number counts its element's sites in the structure's order.", "Spin–orbit coupling is left out, which can move the gradients at and beside Hf. In our tests it moved some heavy elements' by next to nothing, and Bi's in Bi₂Se₃ by over half."], "caution": "Some of these results are doubtful; see the notes after them.", "values": {"sites": {"Hf": {"Vzz_1e21_V_per_m2": -0.69, "asymmetry": 0.0, "isotope": "177Hf", "quadrupole_coupling_size_MHz": 56.4, "highest_NQR_line_MHz": 12.1}, "Rh1": {"Vzz_1e21_V_per_m2": -3.03, "asymmetry": 0.0}, "Rh2": {"Vzz_1e21_V_per_m2": 3.71, "asymmetry": 0.54}, "Zn": {"Vzz_1e21_V_per_m2": -0.67, "asymmetry": 0.0, "Vzz_axis": "along c", "isotope": "67Zn", "quadrupole_coupling_size_MHz": 1.98, "highest_NQR_line_MHz": 0.593}}}, "structure": {"cell": {"a": 4.027, "c": 14.009}, "sites": [["Hf", "2a", 0, 0, 0], ["Rh", "2b", 0, 0, 0.5], ["Rh", "8g", 0, 0.5, 0.1328], ["Zn", "4e", 0, 0, 0.2498]], "relaxed_in": "r²SCAN", "starting_structure": "a calculated one from the Alexandria database"}, "ground_state": {"method": "r²SCAN", "program": "dft", "energy_above_hull_meV_per_atom": 18, "magnetic_order": "none"}, "notes_on_the_results": {"notes": ["At Hf, Rh1 and Rh2, a coarser mesh of k-points may change the gradient by up to a quarter, or by 0.04 × 10²¹ V/m² where it is small."]}, "run_times": {"this_property": ["r²SCAN single point with electric field gradients (8 atoms, 3,456 k-points): 21 s on 16 vCPUs (AMD EPYC).", "r²SCAN single point with electric field gradients (8 atoms, 1,728 k-points): 35 s on 4 vCPUs (AMD EPYC).", "Together these used 7.9 vCPU-minutes."]}}